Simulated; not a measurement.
{"formula": "PbSe", "space_group": "Cm", "property": "lattice thermal conductivity", "of": {"temperature_K": 300}, "method": {"name": "the phonons' Boltzmann equation with three-phonon, four-phonon and isotope scattering, and wave-like tunnelling between branches, on forces from r²SCAN+rVV10", "program": "The DFT code, phono3py 4.13 and FourPhonon 1.3, with our own scripts for the force constants", "known_error": "In our test of r²SCAN near 300 K on 44 crystals that are bonded in three dimensions, it lay typically 13% above single crystals' measured values and 50% above polycrystals', and one in ten was off by a factor of 2."}, "notes": ["The conductivity is a mean over directions, for the perfect lattice as it is at 0 K, whether or not that survives to this temperature.", "The force constants were fitted to the forces in 244 randomly displaced supercells, with Born charges found by perturbation theory with r²SCAN.", "The strongest bonds set the cubic forces' share, which says little of a loosely held atom.", "The carriers' medians are weighted by the heat that each mode carries, and that of the free path needn't be the product of the other two. These medians follow whichever modes still carry the heat, so more scattering can raise them.", "Branches are counted from the lowest at each wavevector.", "The phonons' mesh has 2,142 wavevectors, and a listed mode's share of the heat is that of all its equivalent wavevectors together. The modes nearest Γ also stand for the longer waves that the mesh misses, so their shares, and those of the lowest frequencies, depend on the mesh.", "Tunnelling between branches is in the conductivity, and is left out of the shares of the heat and of the medians.", "An element's sites are numbered in the order in which the structure lists them.", "Wavevectors q are in the reciprocal axes of the conventional cell.", "The vibrations are calculated without spin–orbit coupling, which can shift them with such heavy atoms.", "The remaining notes are on the crystal's structure and ground state.", "Without spin–orbit coupling, the gap in r²SCAN+rVV10 of a compound of Pb, Bi or Po can be far wider than the real one, as it is in PbTe and Bi₂Te₃.", "With spin–orbit coupling a gap in r²SCAN+rVV10 is usually too narrow, so it needn't be nearer the real one than the gap without."], "caution": "Some of these results are doubtful; see the notes after them.", "structure": {"cell": {"a": 11.742, "b": 4.222, "c": 8.009, "beta": 116.09}, "sites": [["Pb", "2a", 0, 0, 0], ["Pb", "2a", 0.1519, 0, 0.6566], ["Pb", "2a", 0.3314, 0, 0.2956], ["Se", "2a", 0.4095, 0, 0.7272], ["Se", "2a", 0.5954, 0, 0.3771], ["Se", "2a", 0.7672, 0, 0.02]], "relaxed_in": "r²SCAN+rVV10", "starting_structure": "a calculated one from the Alexandria database"}, "values": {"conductivity_W_per_m_K": 0.83, "conductivity_by_axis_W_per_m_K": {"a": 0.65, "b": 0.92, "c": 0.76}, "principal_conductivities_W_per_m_K": [0.6, 0.92, 0.95], "isotopically_pure_conductivity_W_per_m_K": 0.83, "conductivity_in_100_nm_grains_W_per_m_K": 0.68, "conductivity_by_axis_within_one_100_nm_grain_W_per_m_K": {"a": 0.52, "b": 0.81, "c": 0.62}, "frequency_below_which_heat_is_carried_in_100_nm_grains_cm-1": {"50%": 28, "90%": 63}, "percent_of_heat_by_the_lowest_three_branches_in_100_nm_grains": 67, "lattice_thermal_diffusivity_mm2_per_s": 0.6, "isochoric_heat_capacity_MJ_per_m3_K": 1.37, "heat_carriers": {"median_free_path_nm": 12, "median_speed_km_per_s": 1.2, "median_lifetime_ps": 9.1, "percent_of_heat_capacity_that_carries_half_the_heat": 1.6}, "frequency_below_which_heat_is_carried_cm-1": {"50%": 25, "90%": 55}, "percent_of_heat_by_frequency_cm-1": {"0 to 20": 38, "20 to 40": 37, "40 to 60": 16, "60 to 80": 2, "80 to 100": 0, "100 to 120": 3, "over 120": 4}, "percent_of_heat_by_branch": {"1": 22, "2": 27, "3": 24, "4": 6, "5": 4, "6": 4, "7 to 18": 12}, "modes_that_carry_the_most_heat": [{"branch": 3, "at": "q = (1/7, 0, −1/9)", "equivalent_wavevectors": 2, "frequency_cm-1": 14, "speed_km_per_s": 2.6, "lifetime_ps": 53, "percent_of_heat": 2.1}, {"branch": 2, "at": "q = (0, 0, 1/9)", "equivalent_wavevectors": 2, "frequency_cm-1": 8, "speed_km_per_s": 1.6, "lifetime_ps": 110, "percent_of_heat": 1.7}, {"branch": 3, "at": "q = (1/7, 0, 0)", "equivalent_wavevectors": 2, "frequency_cm-1": 13, "speed_km_per_s": 2.7, "lifetime_ps": 43, "percent_of_heat": 1.7}, {"branch": 3, "at": "q = (0, 1/17, 0)", "equivalent_wavevectors": 2, "frequency_cm-1": 12, "speed_km_per_s": 2.5, "lifetime_ps": 45, "percent_of_heat": 1.7}, {"branch": 2, "at": "q = (1/7, 0, 0)", "equivalent_wavevectors": 2, "frequency_cm-1": 7, "speed_km_per_s": 1.6, "lifetime_ps": 120, "percent_of_heat": 1.5}, {"branch": 2, "at": "q = (0, 1/17, 1/9)", "equivalent_wavevectors": 4, "frequency_cm-1": 9, "speed_km_per_s": 1.4, "lifetime_ps": 82, "percent_of_heat": 1.5}, {"branch": 3, "at": "q = (0, 0, 1/9)", "equivalent_wavevectors": 2, "frequency_cm-1": 15, "speed_km_per_s": 2.8, "lifetime_ps": 30, "percent_of_heat": 1.4}, {"branch": 3, "at": "q = (1/7, 1/17, 0)", "equivalent_wavevectors": 4, "frequency_cm-1": 16, "speed_km_per_s": 2.5, "lifetime_ps": 22, "percent_of_heat": 1.3}], "heat_capacity_weighted_anharmonic_linewidth_percent_of_frequency": 3.2, "cubic_forces_at_classical_thermal_displacements_percent_of_harmonic": 23, "four_phonon_percent_of_heat_carrying_phonons_scattering": 12, "tunnelling_percent_of_conductivity": 11}, "measured": ["Measured on PbSe (Fm-3m): thermal conductivity 1.7 W/(m K) (lattice part, approximate).", "Measured on PbSe (cubic, Fm-3m): thermal conductivity 1.7 W/(m K) (single crystal, 300 K).", "Measured on PbSe (Fm-3m): thermal conductivity 1.6 W/(m K) (300 K, experimental lattice conductivity quoted from El-Sharkawy 1983).", "Measured on PbSe (Fm-3m): thermal conductivity 0.017 W/(cm K) (298 K, lattice part).", "Measured on PbSe (Fm-3m): thermal conductivity 1.63 W/(m K) (300 K, lattice part)."], "ground_state": {"method": "r²SCAN+rVV10", "program": "dft", "energy_above_hull_meV_per_atom": 77, "magnetic_order": "none"}, "notes_on_the_results": {"notes": ["The direction of the lowest principal value lies 21° from a.", "The conductivity would be 13% higher without four-phonon scattering, and 3% lower in the relaxation-time approximation.", "Our own correction for the longest sound waves, which phono3py's mesh samples poorly, gives 8% of the conductivity.", "The grains' walls are taken to scatter every phonon. The conductivity in grains includes 0.09 W/(m K) of tunnelling, which was calculated again with the walls' scattering added to the modes' widths. The values by axis within one grain include tunnelling.", "Tunnelling isn't calculated again for the mean values without four-phonon scattering and with one isotope of each element, but is held at 0.09 W/(m K).", "By the fitted force constants, the lowest optical mode at Γ is 36 cm⁻¹, moving the atoms mostly along b, with 85% of its kinetic energy on Pb (60% on Pb1 and 14% on Pb3) and 15% on Se; and the lowest mode of the waves that double the cell, at q = (1, 0, 1/2), is 9 cm⁻¹, moving the atoms mostly along b, with 77% of its kinetic energy on Pb (37% on Pb1 and 21% on Pb2) and 23% on Se (11% on Se1). Under 40 cm⁻¹ the fit can be off by tens of cm⁻¹, and can hide a weak instability. A mode can be low because its atoms are heavy, so these shares needn't show which atom is held most loosely.", "In its harmonic spectrum, by frozen waves, a mode at Γ or on the zone's boundary is too soft, beside the calculation's noise, to be sure of its frequency or that it's real.", "The remaining notes are on the crystal's structure and ground state.", "The crystal lies 77 meV per atom above another structure of this formula, a measured one (COD 9011360) in space group Fm-3m."]}, "run_times": {"this_property": ["Drawing of randomly displaced supercells: 2 s on 4 vCPUs (AMD EPYC).", "r²SCAN+rVV10 single point, 138 runs: from 9 s (30 atoms, 2×2×2 k-mesh) to 38 s (30 atoms, 18 k-points) on 16 vCPUs (Intel Xeon), summing to 36 min.", "r²SCAN+rVV10 single point, 110 runs: from 15 s (18 atoms, 2×2×2 k-mesh) to 39 s (30 atoms, 6 k-points) on 4 vCPUs (Intel Xeon), summing to 49 min.", "r²SCAN DFPT permittivity and Born charges with their ground state (6 atoms, 120 k-points, 484-point k-mesh for the density and further k-points of its own for the field's response): 3.5 min on 16 vCPUs (Intel Xeon).", "phono3py and FourPhonon, phonon Boltzmann transport with three-phonon scattering and randomly sampled four-phonon processes, after a fit of force constants to given forces (6 atoms, 2,142 three-phonon q-points): 6.2 min on 16 vCPUs (AMD EPYC).", "Together these used 15 vCPU-hours."]}}